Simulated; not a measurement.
{"formula": "K3Zn4F12", "space_group": "Im-3m", "property": "orbital make-up of the electronic states", "method": {"name": "r²SCAN, with Löwdin's projections of the states", "program": "our DFT code", "known_error": "In our tests on 61 crystals, our DFT code and VASP agreed within 0.05 eV on a centre and 1 point on a share nine times in ten, but another choice of orbitals often changes a share by 10 to 60% of itself, and typically moves a centre by 0.1 eV, or by 0.3 for an early metal's d and 0.7 for a metal's p."}, "notes": ["Our DFT code projects the states on free atoms' orbitals, made orthogonal by Löwdin's method, and our own script averages over energy, so counts and shares are approximate.", "A shell's centre is the mean energy of the middle 80% of its filled states, over all its element's atoms, and its marks are the means around their 10% and 90% points. Its count includes its share of the bonds, so a formally empty shell has one too.", "What a shell has below the lowest energy that is counted, as in the 2s bands of N, O and F, is left out, so its count can be short.", "In our tests against measurement (in arXiv:1505.05245 and arXiv:2007.11150), r²SCAN put the d states of Zn and Cd 1.6 to 3.2 eV too high.", "Energies are from the Fermi level, and states are counted down to −12 eV, or −17 for K 3p and Zn 3d. A shell may have gaps between its marks, so its centre is a mean and needn't be a level. Weight in a distant band can pull a mark far out, and the centre too.", "Densities of states are of both spins, and are converged to about 5%, except beside narrow peaks and in dips. Those at the Fermi level are averaged over about 0.1 eV, so beside a steep edge they take in its tail.", "The empty d shell of K isn't projected on, though those of Ca, Sr and Ba are. So the other atoms' figures take in part of that weight, and can read up to about a fifth higher than they would beside one of those three.", "The rest of the states lies in shells that aren't named, such as most elements' outer s, or in no orbital, as between the atoms. Most metals' empty p shells aren't projected on, so their neighbours' counts and shares take in part of that weight."], "caution": "The crystal's structure or ground state is in some doubt; see the notes after the results.", "values": {"filled_shells": {"K 3p": {"electrons_per_atom": 6.0, "centre_eV": -10.09, "lower_mark_eV": -10.2, "upper_mark_eV": -10.0}, "Zn 3d": {"electrons_per_atom": 9.9, "centre_eV": -3.7, "lower_mark_eV": -5.2, "upper_mark_eV": -1.5}, "F 2p": {"electrons_per_atom": 5.8, "centre_eV": -2.37, "lower_mark_eV": -5.0, "upper_mark_eV": -1.2}}, "states_at_the_fermi_level_per_eV_per_atom": 0.31, "mean_states_per_eV_per_atom_in_ranges_from_the_fermi_level": {"−1.5 to 0 eV": 0.66, "−0.3 to 0 eV": 0.32, "0 to 0.3 eV": 0.18, "0 to 1.5 eV": 0.035}, "shares_at_the_fermi_level_percent": {"F 2p": 63, "Zn 3d": 37, "the rest": 1}, "states_at_the_fermi_level_per_eV_per_atom_of_its_element": {"Zn 3d": 0.54, "F 2p": 0.31}}, "structure": {"cell": {"a": 7.976}, "sites": [["K", "6b", 0, 0.5, 0.5], ["Zn", "8c", 0.25, 0.25, 0.25], ["F", "24h", 0, 0.2553, 0.2553]], "relaxed_in": "r²SCAN", "starting_structure": "a calculated one from the Alexandria database"}, "ground_state": {"method": "r²SCAN", "program": "our DFT code", "energy_above_hull_meV_per_atom": 2, "magnetic_order": "none"}, "notes_on_the_results": {"notes": ["Within 1.5 eV of the Fermi level the density of states, per eV and atom and averaged over about 0.1 eV, is highest (2.80) at the lower end of that range. Within 1.5 eV of the Fermi level it is lowest (0.000) at the upper end of that range.", "The remaining notes are on the crystal's structure and ground state.", "By the formula's charges, its anions' p bands have holes, which r²SCAN tends to spread too far. A real crystal would probably trap those, on single anions or between two, and so have a gap."]}, "run_times": {"this_property": ["Our DFT code, r²SCAN single point with density of states (19 atoms, 7×7×7 k-mesh, 12×12×12 k-mesh for the density of states): 21 s on 16 vCPUs (Intel Xeon)."]}}